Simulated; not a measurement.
{"formula": "Ba5Bi2Sb", "space_group": "Pbam", "property": "magnetic ground state among collinear orders", "method": {"name": "r²SCAN+rVV10", "program": "dft", "known_error": "On metals with no moment on V to Ni or in an f shell in our tests, it told rightly whether a magnet has a net moment or is an antiferromagnet in 4 of 7, gave moments to 7 of 18 that have no magnetic order, and made weak magnets' moments several times too large. Its competing phases and elements may have used any of our builds. Put on one zero, their energies agreed within 0.13 meV per atom in nine of ten, but about one magnetic run in fifty ended in another state."}, "notes": ["The moments are spins alone, and a site's is that within a sphere whose radius is about 0.4 of its atom's shortest bond.", "A label such as Ba1 counts that element's sites, in the structure's order.", "The values with spin–orbit coupling rest on a further run, with no atom moved and the spins started along c. All the others leave it out.", "The polarisation is averaged over about 0.1 eV."], "caution": "Some of these results are doubtful; see the notes after them.", "values": {"magnetic_order": "ferromagnetic", "kind_of_order_is_decided_in_this_method": false, "net_moment_μB_per_formula_unit": 0.95, "magnetisation_T": 0.031, "site_moments_μB": {"Ba1": 0.14, "Ba3": 0.06}, "spin_polarisation_at_fermi_level_percent": 27, "with_spin_orbit": {"net_spin_moment_μB_per_formula_unit": 0.94}, "without_it_on_the_same_k_points": {"net_spin_moment_μB_per_formula_unit": 0.94}, "list_of_orders": [{"order": "parallel spins", "energy_meV_per_magnetic_atom": 0}, {"order": "no moments", "energy_meV_per_magnetic_atom": 124}]}, "structure": {"cell": {"a": 9.318, "b": 14.263, "c": 5.289}, "sites": [["Ba", "2a", 0, 0, 0], ["Ba", "4g", 0.1569, 0.2868, 0], ["Ba", "4h", 0.1981, 0.5804, 0.5], ["Bi", "4h", 0.0726, 0.8299, 0.5], ["Sb", "2c", 0, 0.5, 0]], "relaxed_in": "r²SCAN+rVV10", "starting_structure": "a calculated one from the Alexandria database"}, "ground_state": {"method": "r²SCAN+rVV10", "program": "dft", "energy_above_hull_meV_per_atom": 31}, "notes_on_the_results": {"notes": ["By their coarse meshes of k-points, the list's energies can be several meV off.", "Another structure of this formula, one built by analogy with a form of Ba₅Bi₂As, in space group Pnma, lies 24 meV per atom below the crystal.", "The magnetic order is undecided, since a rougher run with opposed spins, which are slight within the atomic spheres, ended near or below parallel spins and wasn't followed up. The values are for the lowest of the other states. DFT often gives a metal weak moments that the real one lacks, so this one's may not be real.", "No state is clearly lower than this one, of those found from six collinear starts. The list's distances and energies, per magnetic atom, are from rougher runs with fewer k-points, on the structure relaxed from parallel spins. With the two compared states relaxed and with the full k-points, the best other state lies 119 meV per magnetic atom higher. Most of the moment lies outside the spheres of the atoms that count as magnetic, so these energies aren't couplings between those atoms' spins. One rougher run, whose opposed spins are slight within the atomic spheres, ended 1.3 meV per magnetic atom above parallel spins, and isn't counted among the other states. So parallel spins may lead by less or not at all. The atoms that count as magnetic here are 1/5 of the Ba.", "It isn't a half-metal: the minority spin has a gap of 0.74 eV, but the Fermi level lies 0.14 eV above it."]}}